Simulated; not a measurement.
{"formula": "CeIr3Si2", "space_group": "Imma", "property": "relaxed structure and formation energy", "method": {"name": "r²SCAN", "program": "our DFT code", "known_error": "On alloys and other crystals with few anions or none in our tests, it missed measured formation enthalpies by 0.05 eV per atom and volumes by 1.5% on average."}, "notes": ["A learned potential took the relaxation's first steps, and DFT finished it. No distortion of lower symmetry was looked for, except any that an order of spins or orbitals brings, so the crystal may be unstable against one.", "The values with spin–orbit coupling rest on a further run, with no atom moved and the spins started along c. All the others leave it out. In our tests on six compounds, our DFT code and VASP differed by 0.01 eV per atom on average in the coupling's effect on the formation energy.", "The hull is built from a list of measured and predicted phases of these elements, in the same method. Most of those were relaxed by a learned potential and then loosely by DFT, which in a few left the potential's cell as it was.", "In our tests the cohesive energies of 22 transition metals missed by 0.4 eV per atom on average, and a compound carries its elements' errors in proportion.", "The states at the Fermi level are averaged over about 0.1 eV.", "A label such as Ir1 counts that element's sites, in the structure's order.", "The formation energy is relative to fcc Ce, fcc Ir and diamond Si.", "r²SCAN leaves the 4f electron of trivalent Ce at the Fermi level, which can make an insulator a metal. A partly filled 4f shell has several states in r²SCAN, and a calculation can end in one that is up to 0.1 eV per atom above the lowest.", "r²SCAN can give a metal moments that are too large, or that the real one lacks, and can choose the wrong order.", "The moment on Ce is the spin alone, without the orbital moment, which opposes the spin and is usually larger."], "caution": "Some of these results are doubtful; see the notes after them.", "values": {"formation_energy_eV_per_atom": -1.024, "energy_above_hull_meV_per_atom": 27, "cohesive_energy_eV_per_atom": 6.8, "band_gap_eV": 0.0, "states_at_fermi_level_per_eV_per_atom": 0.53, "unenhanced_sommerfeld_coefficient_mJ_per_K2_per_mol_of_atoms": 1.25, "density_g_per_cm3": 13.06, "volume_Å3_per_atom": 16.38, "magnetic_order": "ferromagnetic", "kind_of_order_is_decided_in_this_method": false, "net_moment_μB_per_formula_unit": 0.82, "formation_energy_with_spin_orbit_eV_per_atom": -1.001, "band_gap_with_spin_orbit_eV": 0.0, "states_at_fermi_level_with_spin_orbit_per_eV_per_atom": 0.53, "dimensions_of_bonding": 3, "is_polar": false, "nearest_neighbours_Å": {"Ir–Si": 2.43, "Ce–Ir": 3.15}, "neighbours": {"Ce": "12 Ir at 3.15 to 3.54 Å, 6 Si (2 at 3.18, 2 at 3.24 and 2 at 3.36 Å) and 2 Ce at 3.61 Å", "Ir1": "4 Si at 2.47 Å, 4 Ir at 2.82 Å and 4 Ce (2 at 3.18 and 2 at 3.48 Å)", "Ir2": "4 Si (2 at 2.43 and 2 at 2.44 Å), 5 Ir (2 at 2.82, 2 at 2.84 and 1 at 3.14 Å) and 4 Ce (2 at 3.15 and 2 at 3.54 Å)", "Si": "6 Ir (2 at 2.43, 2 at 2.44 and 2 at 2.47 Å), 2 Si at 2.72 and 3.34 Å and 3 Ce (1 at 3.18, 1 at 3.24 and 1 at 3.36 Å)"}, "lowest_mixture_of_other_formulas": [{"formula": "Ce4Ir13Si9", "space_group": "Pmmn", "share_of_atoms": 0.867, "formation_energy_eV_per_atom": -1.046, "structure_is_by_analogy": true}, {"formula": "CeIr2Si", "space_group": "I4_1/amd", "share_of_atoms": 0.133, "formation_energy_eV_per_atom": -1.086, "structure_is_from": "the Materials Project"}], "energy_above_that_mixture_meV_per_atom": 27}, "measured": ["Measured at an unlisted temperature: a = 7.184 Å, b = 9.737 Å and c = 5.602 Å (Verniere et al., Journal of Alloys and Compounds, 1995; COD 1008679). The relaxed volume is 0.3% larger. In the measured cell, the relaxed fractional coordinates put every atom within 0.05 Å of its measured place. One Si atom's nearest Si in the measured crystal lies at 2.63 Å, and in the relaxed one those two lie 2.72 Å apart. Either the calculation or the measurement may be at fault, since published coordinates are often much less sure than the cell.", "The measured magnetic order of its Ce atoms is antiferromagnetic, with a ferromagnetic component below 3.1 K, down to 0.3 K, from magnetisation, on a single crystal (Shigetoh et al., arXiv:cond-mat/0703776, 2007).", "The measured Néel temperature is 3.9 K, from the specific heat, on a single crystal (Shigetoh et al., arXiv:cond-mat/0703776, 2007).", "The measured effective moment of the f ion is 2.6 μB, along b, fitted above 100 K, from the magnetic susceptibility, on a single crystal (Shigetoh et al., arXiv:cond-mat/0703776, 2007). In this crystal's measurements the axes have been renamed where needed, so that they should be the calculated cell's. The papers may name them otherwise.", "The measured effective moment of the f ion is 2.63 μB, along c, fitted above 100 K, from the magnetic susceptibility, on a single crystal (Shigetoh et al., arXiv:cond-mat/0703776, 2007). In this crystal's measurements the axes have been renamed where needed, so that they should be the calculated cell's. The papers may name them otherwise.", "A real order can be non-collinear, or repeat over a longer distance than any of the few arrangements that are calculated.", "Measured: volume 16.33 Å³/atom (diffraction)."], "structure": {"cell": {"a": 7.176, "b": 9.754, "c": 5.615}, "sites": [["Ce", "4e", 0, 0.25, 0.7186], ["Ir", "4c", 0.25, 0.25, 0.25], ["Ir", "8f", 0.2813, 0, 0], ["Si", "8h", 0, 0.079, 0.2]], "relaxed_in": "r²SCAN", "before_relaxation": {"source": "a measured one from the Crystallography Open Database", "space_group": "Imma", "cell": {"a": 7.184, "b": 9.737, "c": 5.602}, "sites": [["Ce", "4e", 0, 0.25, 0.7201], ["Ir", "4c", 0.25, 0.25, 0.25], ["Ir", "8f", 0.2817, 0, 0], ["Si", "8h", 0, 0.0749, 0.1956]]}}, "notes_on_the_results": {"notes": ["Learned potentials relaxed some other structures of this formula and put them higher, and DFT didn't calculate them, so one may still be lower. The nearest is in space group P6/mmm, and is estimated to lie about 35 meV per atom higher.", "The relaxed crystal is itself among the listed phases, one from the Materials Project, and the Materials Project or the COD lists a sample in its space group.", "The magnetic order is undecided, since the lowest states are too close to rank with confidence."]}, "run_times": {"relaxation_and_ground_state": ["Our DFT code, r²SCAN single point, 6 runs (12 atoms): from 29 s (160 k-points, light settings) to 2.6 min (160 k-points, spin-polarised, light settings) on 4 vCPUs (AMD EPYC), summing to 9.1 min.", "Our DFT code, r²SCAN single point, 15 runs (spin-polarised): from 43 s (24 atoms, 80 k-points, light settings) to 8.6 min (24 atoms, 96 k-points, light settings) on 16 vCPUs (AMD EPYC), summing to 50 min.", "Our DFT code, r²SCAN relaxation, 3 runs (spin-polarised): from 2.0 min (12 atoms, 192 k-points, 7 steps) to 5.2 min (24 atoms, 288 k-points, 4 steps) on 16 vCPUs (AMD EPYC), summing to 11 min.", "Our DFT code, r²SCAN single point with band energies (12 atoms, 480 k-points, bands at 337 k-points, spin-polarised): 3.2 min on 16 vCPUs (AMD EPYC).", "Our DFT code, r²SCAN single point with density of states (12 atoms, 100 k-points, 800-point k-mesh for the density of states, spin-polarised): 2.5 min on 16 vCPUs (AMD EPYC).", "Our DFT code, r²SCAN+SOC single point with density of states (12 atoms, 100 k-points, 800-point k-mesh for the density of states): 7.7 min on 16 vCPUs (AMD EPYC).", "Together these used 21 vCPU-hours."]}}